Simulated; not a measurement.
{"formula": "BaS", "space_group": "Fm-3m", "property": "Seebeck coefficient against doping and temperature", "of": {"carriers": "holes"}, "method": {"name": "Boltzmann equation at a constant relaxation time, on HSE06's bands with spin–orbit coupling, as our own script fitted them to its levels and r²SCAN's", "program": "The DFT code and BoltzTraP2 26.3.1"}, "notes": ["BoltzTraP2 interpolated the bands from 147 k-points that symmetry leaves distinct, and misses further points near the edges by about 1 meV.", "Each mass is that of one parabolic band with as many holes and the same conductivity or Seebeck coefficient.", "While one sign of carrier conducts, the coefficient depends on how the relaxation time changes with energy, and not on its length. The second set of values has scattering in proportion to the density of states, which in doped crystals missed measurements by more, nearly always falling short, and sometimes had the wrong sign.", "Doping only moves the Fermi level in the static crystal's bands, which is crude at 10²¹ per cm³. Phonon drag and polarons are left out, and whether the crystal can be so doped or so heated isn't calculated.", "The remaining notes are on the crystal's structure and ground state.", "The gap in r²SCAN+rVV10 is typically 20 to 30% too narrow, by our tests."], "caution": "Some of these results are doubtful; see the notes after them.", "structure": {"cell": {"a": 6.392}, "sites": [["Ba", "4a", 0, 0, 0], ["S", "4b", 0.5, 0.5, 0.5]], "relaxed_in": "r²SCAN+rVV10", "starting_structure": "a measured one from the Crystallography Open Database"}, "values": {"net_doping_per_cm3": [1e+18, 1e+19, 1e+20, 1e+21], "seebeck_coefficient_microvolt_per_K": {"300 K": [597, 401, 227, 117], "600 K": [754, 556, 363, 193], "900 K": [827, 628, 432, 244]}, "seebeck_coefficient_with_scattering_by_density_of_states_microvolt_per_K": {"300 K": [497, 301, 123, 44], "600 K": [626, 428, 238, 97], "900 K": [711, 513, 318, 149]}, "conductivity_over_relaxation_time_1e18_per_ohm_m_s": {"300 K": [0.03, 0.3, 2.9, 27], "600 K": [0.026, 0.26, 2.6, 25], "900 K": [0.024, 0.24, 2.4, 23]}, "fermi_level_below_the_valence_band_top_eV": {"300 K": [-0.11, -0.05, 0.02, 0.13], "600 K": [-0.29, -0.17, -0.05, 0.09], "900 K": [-0.51, -0.33, -0.15, 0.04]}, "conductivity_mass_in_electron_masses": {"300 K": [0.93, 0.93, 0.97, 1.1], "600 K": [1.1, 1.1, 1.1, 1.1], "900 K": [1.2, 1.2, 1.2, 1.2]}, "seebeck_mass_in_electron_masses": {"300 K": [2.2, 2.3, 2.6, 4.4], "600 K": [3.8, 3.8, 3.9, 4.5], "900 K": [4.4, 4.4, 4.4, 4.7]}, "highest_power_factor_over_relaxation_time_1e10_W_per_m_K2_s": {"300 K": 36, "600 K": 92, "900 K": 140}, "doping_at_that_power_factor_per_cm3": {"300 K": 1e+21, "600 K": 1e+21, "900 K": 1e+21}, "seebeck_coefficient_at_that_power_factor_microvolt_per_K": {"300 K": 117, "600 K": 193, "900 K": 244}, "gap_of_these_bands_eV": 3.06}, "ground_state": {"method": "r²SCAN+rVV10", "program": "dft", "energy_above_hull_meV_per_atom": 0, "magnetic_order": "none"}, "notes_on_the_results": {"notes": ["The bands are r²SCAN's, corrected by a fit to HSE06's own levels at 56 k-points. Near the edges the fit misses a point that is left out of it by about 1 meV, on average.", "The bands have a gap of 3.06 eV, against a gap of 2.51 eV in r²SCAN with spin–orbit coupling.", "Within 0.3 eV of their top, the valence bands have maxima at Γ (one valley, shared by 2 bands), at X (3 valleys, 0.09 eV lower), at Γ (one valley, 0.16 eV lower) and at X (3 valleys, 0.25 eV lower). Valleys with a barrier of under 15 meV between them count as one.", "The highest power factor is sought among the dopings of 10¹⁷ to 10²¹ per cm³ that give the coefficient the carriers' own sign, and leave the Fermi level within 0.5 eV of the gap. At 300, 600 and 900 K it is still rising at one of those limits."], "on_the_method": {"known_error": "In our only tests with gaps over 1 eV in r²SCAN, on three oxides and TiCoSb, whose gaps reach 2.2 eV, it fell short of all 14 measured coefficients, typically by a third."}}, "run_times": {"this_property": ["r²SCAN single point, 2 runs (2 atoms): 4 s (5×5×5 k-mesh) and 4 s (8×8×8 k-mesh) on 4 vCPUs (AMD EPYC).", "r²SCAN single point with band energies, 3 runs (2 atoms, 5×5×5 k-mesh): from 3 s (bands at 6 k-points) to 5 s (bands at 47 k-points) on 4 vCPUs (AMD EPYC), summing to 12 s.", "r²SCAN+SOC single point with band energies, 4 runs (2 atoms, 5×5×5 k-mesh): from 3 s (bands at 8 k-points) to 9 s (bands at 81 k-points) on 4 vCPUs (AMD EPYC), summing to 23 s.", "Gaussian-process model of a hybrid's correction to the bands, 3 runs: 1 to 2 s each on 4 vCPUs (AMD EPYC), summing to 5 s.", "HSE06+SOC single point with band energies, 2 runs (2 atoms, 4×4×4 k-mesh, light settings): 11 s (bands at 20 k-points) and 17 s (bands at 28 k-points) on 16 vCPUs (AMD EPYC).", "BoltzTraP2, band interpolation and Boltzmann transport (2 atoms, 4 bands, 147 irreducible k-points): 8 s on 4 vCPUs (AMD EPYC).", "BoltzTraP2, band interpolation and search for valleys (2 atoms, 4 bands, 147 irreducible k-points): 4 s on 4 vCPUs (AMD EPYC).", "Together these used 11 vCPU-minutes."]}}